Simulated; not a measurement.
{"kind": "the pinning of a ferroelectric domain wall by a point defect", "material": "AlN", "phase": "wurtzite (P6₃mc), whose non-polar parent has flat hexagonal layers. That phase is assumed, and needn't be the stable one, nor switch in practice", "condition": "on its own relaxed lattice", "wall": "180° wall on (21-30), an IDB* with a kink every 2½ cells, whose step moves those kinks", "defect": "a vacancy of N, with a charge of +1", "site": "at (0.667, 0.333, 0) of the non-polar parent's cell", "method": "Plane-wave PAW DFT at 0 K, with no applied field and no zero-point energy, in our DFT code, whose builds are named with the runs below. The main method is r²SCAN+rVV10, on whose forces the structures were relaxed. The periodic cell has 324 sites and two walls, and is 27 Å long. Its vectors are held at the clean cell's, midway through a step. The defect repeats every 8.2 Å along the wall, one to 123 Å², and every energy is for that area. A uniform background balances its charge, with no correction. Its images make a charged sheet, whose field can attract a wall that is more polarisable than a domain. One wall was put at 8 places, 1.0 Å apart. At each, the defect began on its own site, wherever the switching had carried that, and its diffusion wasn't searched. Deep in a domain the defect lies 8.5 Å or more from either wall. Each time DFT relaxed it, the learned potential PET-MAD then relaxed 11 shaken copies, and DFT tried the lowest other forms that it found, and those from the wall's other places, if any. A wall's stated distance leaves out any slide or lean of under a fifth of a step. At its lowest place, the host's moves and any empty site count from a clean cell whose wall lies only about there, which can shift them by 0.1 Å or more. A climbing elastic band joins each place to the next. It began on the clean wall's path, and on another too where PET-MAD found a lower one from other orders of the moving rows. The values in r²SCAN, PBEsol, LDA and HSE06 are single points on the main method's structures, stretched to each one's own lattice, which tend to agree better than separate relaxations would. Our DFT code's energies are on a shifted 2×2×1 k-mesh, at a cutoff of 540 eV (510 in HSE06). Its search for lower electronic states was on for each of those points. They began as closed shells, and all of the main method's were also tested with spin.", "numerical_checks": "For 55 cases in AlN, GaN and ZnO, a cell of 1.5 or 2 times the area, with longer columns, changed 54 bindings by 0.012 eV on average (7% of their mean size, and 0.15 eV at most, though some under 0.04 eV rose by half or more), and one by 0.22 eV, or 46% (GaN's N vacancy with a charge of +3, which took another form in the wider cell). But the barrier through the defect, less the clean wall's, fell in 46 of the 47 that have one, on average by about 100% of its mean size, and in nine enough to change its sign. For three defects in PbTiO₃, at 2.25 times the area, those two changes were 27% and 87%. For six at HfO₂'s Pbca wall, at twice the area, they were 7% and 104%, and for a charged vacancy the second changed sign. At another of HfO₂'s (010) walls three bindings fell by 8 to 38%, most for a charged vacancy that had held the wall partway through a step. So barriers, and such bindings, hold only for the cell that is named. Other walls of fluorites, and the niobates, hadn't been compared so. In 16 cases VASP's bindings on the same structures differed by 4% on average. Three times as many shaken copies changed none of 15 defects in AlN, HfO₂ and PbTiO₃ by over 1 meV, but shakes can miss a lower form altogether. Only fluorites can have had such starts, and the method says if they did. ", "series": ["The 180° wall on (21-30), an IDB* with a kink every 2½ cells, whose step moves those kinks, in AlN, on its own relaxed lattice, with a defect at (0.667, 0.333, 0) of the non-polar parent's cell, in a supercell of 324 sites, changing the defect", "The 180° wall on (21-30), an IDB* with a kink every 2½ cells, whose step moves those kinks, in AlN, with a vacancy of N, with a charge of +1, at (0.667, 0.333, 0) of the non-polar parent's cell, changing the cell's width"], "lab_check": "No measured barrier or binding energy was found, nor any directly measured wall energy, so those are unchecked. The main method met five of six marks on walls' structure and gap, which were set beforehand. At GaN's (10-10) wall one domain's Ga layers lie 7.5 pm along c from the other's N layers, against a measured 8 ± 1 (7% less), and the wall expands by 4.7 pm, against 0 ± 4, which is the miss (1.7% of the planes' spacing; Labat et al., doi:10.1021/acsnano.5b03857). That plane is lower than (11-20), as is seen. The gap there is unchanged within 0.4%, where luminescence suggests a fall of 0.55% (arXiv:1607.04036). That met its mark only barely, so small changes of a gap shouldn't be trusted. In GaN with 31% Sc, the steps between facing columns are 2% larger for the metals, and 15% smaller for N, than those imaged in a film that its authors modelled at that share (arXiv:2312.08645).", "frame": "The wall lies in the xy plane, with the domain A above it and B below, and a step moves it upwards, so that B grows. From the non-polar parent, A's cations are shifted against its anions towards +x, and B's towards −x, and at a 90° wall both towards +z as well. A row is a line of atoms along x.", "meanings": "The binding energy is how far the lowest of the wall's places lies below the defect deep in the domain that it prefers. It's about zero or negative for a defect that repels the wall. The highest climb is the largest rise from any place to a later one as the wall passes, where steps beyond those calculated are taken to have the clean barrier.", "binding_energy_eV": {"r²SCAN+rVV10": 0.236, "r²SCAN": 0.229, "PBEsol": 0.213, "LDA": 0.222, "HSE06": 0.222}, "energy_deep_in_B_less_that_deep_in_A_eV": {"r²SCAN+rVV10": 0.0, "r²SCAN": 0.0, "PBEsol": 0.0, "LDA": 0.0, "HSE06": 0.0}, "clean_wall's_barrier_eV": {"r²SCAN+rVV10": 1.518, "r²SCAN": 1.519, "PBEsol": 1.397, "LDA": 1.448, "HSE06": 1.497}, "barrier_of_the_step_through_the_defect_upwards_and_downwards_eV": {"r²SCAN+rVV10": [0.905, 0.902], "r²SCAN": [0.93, 0.928], "PBEsol": [0.796, 0.793], "LDA": [0.812, 0.808], "HSE06": [0.892, 0.889]}, "highest_climb_to_pass_the_defect_upwards_and_downwards_eV": {"r²SCAN+rVV10": [1.754, 1.754], "r²SCAN": [1.748, 1.748], "PBEsol": [1.61, 1.61], "LDA": [1.67, 1.67], "HSE06": [1.719, 1.719]}, "agreement": "The methods agree on the sign of the defect's binding energy to the wall, and span 10% of the largest value. The methods agree on the sign of the barrier of the step through the defect, as the mean of its two directions, less the clean wall's, and span 8% of the largest value. The methods agree on the sign of the highest climb to pass the defect, in the harder direction, less the clean wall's barrier, and span 10% of the largest value.", "as_the_wall_passes": {"states": ["defect deep in A", "wall 3.7 Å below the defect", "top of band 1", "wall 2.7 Å below the defect", "top of band 2", "wall 1.7 Å below the defect", "top of band 3", "wall 0.7 Å below the defect", "top of band 4", "wall 0.3 Å above the defect", "top of band 5", "wall 1.4 Å above the defect", "top of band 6", "wall 2.4 Å above the defect", "top of band 7", "wall 3.4 Å above the defect", "defect deep in B"], "energies_eV": {"r²SCAN+rVV10": [0.0, -0.002, 1.514, 0.023, 1.49, 0.009, 1.228, -0.234, 0.671, -0.231, 1.248, -0.236, 1.163, 0.014, 1.48, -0.021, 0.0], "r²SCAN": [0.0, -0.002, 1.516, 0.026, 1.495, 0.014, 1.236, -0.225, 0.705, -0.223, 1.252, -0.229, 1.174, 0.017, 1.478, -0.022, 0.0], "PBEsol": [0.0, -0.001, 1.391, 0.018, 1.362, 0.001, 1.129, -0.213, 0.583, -0.21, 1.157, -0.212, 1.075, 0.011, 1.367, -0.018, 0.0], "LDA": [0.0, -0.001, 1.44, 0.017, 1.41, 0.001, 1.166, -0.222, 0.589, -0.219, 1.198, -0.222, 1.098, 0.011, 1.417, -0.018, 0.0], "HSE06": [0.0, -0.003, 1.496, 0.028, 1.476, 0.018, 1.224, -0.215, 0.677, -0.212, 1.238, -0.222, 1.149, 0.019, 1.456, -0.022, 0.0]}}, "in_r²SCAN+rVV10": {"clean_wall_energy_mJ_per_m2": 292, "single_domain": {"lattice_Å": {"a": 3.104, "c": 4.973}, "change_of_polarisation_as_the_wall_passes_by_Berry_phases_µC_per_cm2": 269.7}, "deep_in_A": {"a vacancy of N": {"distances_of_the_nearest_counter_ions_from_the_empty_site_Å": [1.93, 1.94, 1.94, 1.98, 3.09]}, "furthest_move_of_a_host_atom": "Al, by 0.08 Å"}, "deep_in_B": {"a vacancy of N": {"distances_of_the_nearest_counter_ions_from_the_empty_site_Å": [1.93, 1.94, 1.94, 1.98, 3.1]}, "furthest_move_of_a_host_atom": "Al, by 0.09 Å"}, "at_the_lowest_of_the_wall's_places": {"a vacancy of N": {"distances_of_the_nearest_counter_ions_from_the_empty_site_Å": [1.87, 1.88, 1.89, 2.13, 3.07]}, "furthest_move_of_a_host_atom": "Al, by 0.21 Å"}}, "from_the_last_filled_level_to_the_first_empty_one_on_the_k-mesh_deep_in_A_deep_in_B_and_at_the_lowest_place_eV": {"about": "The charged sheet bends the bands across this cell, which can narrow these by 1 eV or more, and in a squat cell its images can widen them. So they're neither the crystal's gap nor a lone defect's level.", "r²SCAN+rVV10": [4.12, 4.12, 4.05], "HSE06": [4.68, 4.68, 4.58], "with_the_walls_and_no_defect": {"r²SCAN+rVV10": 5.4, "HSE06": 6.16}}, "structure_in_r²SCAN+rVV10": {"about": "The atoms within 3.9 Å of the defect at the lowest of the wall's places, in Å from it.", "atoms": ["Al -0.578 -1.750 -0.307", "Al -0.576 1.193 -1.339", "Al 0.098 0.610 1.785", "Al 2.132 0.005 0.011", "N 1.988 0.588 1.748", "N -2.450 -1.733 -0.309", "N -2.451 1.180 -1.317", "N 0.020 0.590 -3.003", "N 0.019 -2.326 -1.991", "Al -3.072 0.002 -0.004", "N 2.501 1.192 -1.337", "N 2.504 -1.761 -0.314", "N 0.013 -2.908 1.018", "N 0.023 2.930 -0.980", "N -0.466 2.336 2.096", "N -0.486 -0.575 3.090", "N -2.953 0.600 1.768", "Al -0.577 -1.166 -3.366", "Al 1.917 -2.340 -2.022", "Al 1.918 0.592 -3.039", "Al 0.100 -2.328 2.812", "Al 1.914 2.950 -0.989", "Al 1.927 -2.940 1.028", "Al -0.572 3.565 0.681"]}, "run_times": ["r²SCAN+rVV10 relaxation of the unit cell in our DFT code, with starts or steps proposed by the learned potential PET-MAD, and its Berry phases (4 atoms): 26 s on 8 vCPUs (AMD EPYC).", "r²SCAN+rVV10 relaxations and elastic bands of a clean wall in our DFT code, with starts or steps proposed by the learned potential PET-MAD (108 atoms): 710 s on 8 vCPUs (AMD EPYC).", "r²SCAN+rVV10 single points in our DFT code, with a search for lower electronic states (108 atoms): 142 s on 8 vCPUs (AMD EPYC).", "r²SCAN+rVV10 relaxations and elastic bands of the clean wall in the defect's cell, in our DFT code, with starts or steps proposed by the learned potential PET-MAD (324 atoms): 7,435 s on 16 vCPUs (AMD EPYC).", "r²SCAN+rVV10 relaxations of the defect with the wall at one place, in our DFT code, with starts or steps proposed by the learned potential PET-MAD, 10 runs (323 atoms): 179 to 585 s each on 16 vCPUs (AMD EPYC, Intel Xeon).", "r²SCAN+rVV10 relaxations in our DFT code, where the defect's forms at the wall's places differed, from each other's: 9 s on 16 vCPUs (AMD EPYC).", "r²SCAN+rVV10 elastic bands of one step of the wall, in our DFT code, with starts or steps proposed by the learned potential PET-MAD, 7 runs (323 atoms): 1,575 to 3,521 s each on 16 vCPUs (AMD EPYC).", "r²SCAN+rVV10 elastic band in our DFT code, repeated with more images, with starts or steps proposed by the learned potential PET-MAD (323 atoms): 1,477 s on 16 vCPUs (AMD EPYC).", "r²SCAN+rVV10 single points in our DFT code, with a search for lower electronic states, 2 runs (323 to 324 atoms): 766 to 5,125 s each on 16 vCPUs (AMD EPYC).", "r²SCAN relaxation of the unit cell in our DFT code, with starts or steps proposed by the learned potential PET-MAD, and its Berry phases (4 atoms): 22 s on 8 vCPUs (AMD EPYC).", "r²SCAN single points in our DFT code, with a search for lower electronic states, 2 runs (323 to 324 atoms): 575 to 1,129 s each on 16 vCPUs (AMD EPYC).", "PBEsol relaxation of the unit cell in our DFT code, with starts or steps proposed by the learned potential PET-MAD, and its Berry phases (4 atoms): 20 s on 8 vCPUs (AMD EPYC).", "PBEsol single points in our DFT code, with a search for lower electronic states, 2 runs (323 to 324 atoms): 520 to 795 s each on 16 vCPUs (AMD EPYC).", "LDA relaxation of the unit cell in our DFT code, with starts or steps proposed by the learned potential PET-MAD, and its Berry phases (4 atoms): 17 s on 8 vCPUs (AMD EPYC).", "LDA single points in our DFT code, with a search for lower electronic states, 2 runs (323 to 324 atoms): 422 to 625 s each on 16 vCPUs (AMD EPYC).", "HSE06 relaxation of the unit cell in our DFT code, with starts or steps proposed by the learned potential PET-MAD (4 atoms): 19 s on 8 vCPUs (AMD EPYC).", "HSE06 single points in our DFT code, with a search for lower electronic states, 2 runs (323 to 324 atoms): 206 to 347 s each on one H200."]}